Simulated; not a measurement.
{"formula": "NdScO3", "space_group": "Pnma", "property": "the electronic and static permittivities, Born charges and optical vibrations at Γ", "method": {"name": "the dielectric response, starting from the crystal as relaxed in PBE", "program": "our DFT code", "run_in": "PBE", "as_run": ["Our DFT code calculated the response to a field and the vibrations at Γ by perturbation theory in PBE, for the relaxed crystal."], "by_quantity": ["birefringence: PBE, of the electrons alone, at long wavelengths; in size", "refractive index: PBE, of the electrons alone, at long wavelengths"], "in_general": "Perturbation theory gives the electronic permittivity and, except in most magnets, the Born charges. Where it can't take the ground state's functional, another stands in. Harmonic vibrations give the ions' part. Against measurements, r²SCAN's electronic permittivity was typically 5% off (HSE06's 2%), at worst 31% high or 66% low, and the top frequency 3%. Across 120 crystals, r²SCAN's static permittivity was typically 4% off below 20, and 21% above. Our DFT code gives the electrons' response and force constants. A repeat uses VASP. Our own scripts take slopes where runs give only forces or Berry phases, impose symmetry and sum rules, find the modes, and apply Gonze and Lee's formulas.", "caveats": ["Our PAW files hold the 4f electrons of Nd in the core, as those of a trivalent ion, so its 4f moments and levels are left out unless a method treats that shell by name."]}, "notes": ["Our DFT code calculated the response to a field and the vibrations at Γ by perturbation theory in PBE, for the relaxed crystal."], "structure": {"cell": {"a": 5.834, "b": 8.081, "c": 5.606}, "sites": [["Nd", "4c", 0.0562, 0.25, 0.4838], ["Sc", "4a", 0, 0, 0], ["O", "4c", 0.4586, 0.25, 0.6101], ["O", "8d", 0.2002, 0.5584, 0.6994]], "relaxed_in": "PBE", "starting_structure": "a measured one from the Crystallography Open Database"}, "values": {"electronic_permittivity": 4.89, "static_permittivity": 27.5, "refractive_index": 2.212, "birefringence": 0.061, "lowest_optical_vibration_at_Γ_in_cm⁻¹": 87, "highest_vibration_at_Γ_without_the_longitudinal_shift_in_cm⁻¹": 637, "highest_vibration_at_Γ_with_the_longitudinal_shift_in_cm⁻¹": 637}, "notes_on_the_results": {"notes": ["Electronic permittivity ε∞, with the ions held: 4.94 along a, 4.73 along b and 5.00 along c, with a mean of 4.89. Well below the gap and above the vibrations, the mean gives a refractive index of 2.212, and the birefringence is 0.061.", "Born charges in e, as means over directions: Nd +3.98 (principal values +3.64, +3.94 and +4.35), Sc +4.05, O1 −2.69 (principal values −3.17, −2.92 and −1.99), O2 −2.67 (principal values −3.35, −2.48 and −2.17).", "Static permittivity, with the ions free and the cell held: 25.2 along a, 28.0 along b and 29.4 along c, with a mean of 27.5. Of the 22.6 that the ions add to the mean, 4.11 comes from the vibration at 160 cm⁻¹ (kinetic energy 55% O, 30% Nd and 15% Sc), 4.05 from that at 138 cm⁻¹ (66% O, 22% Nd and 12% Sc) and 2.33 from that at 185 cm⁻¹ (41% O, 35% Nd and 24% Sc). The lowest vibration that adds 0.1 or more is at 99 cm⁻¹ (82% Nd and 14% Sc), and adds 0.20. The polar vibrations' mean frequency, weighted by what each adds and taken over inverse squares, is 192 cm⁻¹.", "Optical vibrations at Γ, without the longitudinal shift, run from 87 to 637 cm⁻¹, and number 57. The lowest one's kinetic energy is 81% Nd and 13% O, and the highest one's 100% O. With the field that a long polar wave brings, the polar vibrations reach 630 cm⁻¹ at most, so the highest frequency is still the 637 of one that isn't polar."]}, "run_times": {"this_calculation": ["Our DFT code, PBE DFPT Γ-point phonons, permittivity and Born charges with their ground state (20 atoms, 36 k-points, 144-point k-mesh for the field's response in a reduced basis): 3.7 min on 16 vCPUs (Intel Xeon)."]}}